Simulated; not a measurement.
{"formula": "Hf2NbN3", "space_group": "C2/m", "property": "band gap", "method": {"name": "HSE06, without phonons or spin–orbit coupling", "program": "dft", "known_error": "In our tests HSE06 closed several narrow gaps, of up to 0.3 eV, and an optical one of 0.75 eV. A zero can also be false where the real crystal has a lower symmetry."}, "notes": ["The calculation keeps the crystal's symmetry, so it could miss a gap that needs orbitals or charges to order, or atoms to pair."], "values": {"band_gap_eV": 0.0}, "structure": {"cell": {"a": 5.524, "b": 9.51, "c": 5.49, "beta": 109.35}, "sites": [["Hf", "2a", 0, 0, 0], ["Hf", "2d", 0, 0.5, 0.5], ["Hf", "4g", 0, 0.3296, 0], ["Nb", "4h", 0, 0.1617, 0.5], ["N", "4i", 0.2609, 0, 0.7617], ["N", "8j", 0.248, 0.3352, 0.755]], "relaxed_in": "r²SCAN", "starting_structure": "a calculated one from the Alexandria database"}, "ground_state": {"method": "r²SCAN", "program": "dft", "energy_above_hull_meV_per_atom": 73, "band_gap_eV": 0.0, "band_gap_with_spin_orbit_eV": 0.0, "magnetic_order": "none"}, "run_times": {"this_property": ["HSE06 single point with band energies (12 atoms, 5×5×5 k-mesh, bands at 14 k-points): 49 s on 16 vCPUs (AMD EPYC).", "HSE06 single point (12 atoms, 5×5×5 k-mesh): 25 s on 16 vCPUs (AMD EPYC).", "Together these used 20 vCPU-minutes."]}}